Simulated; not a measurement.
{"formula": "MgCd4S5", "space_group": "R3m", "property": "vacancy", "of": {"defect": "Cd vacancy", "site": ["Cd", "3a", 0, 0, 0.7991], "charge": 0}, "method": {"name": "r²SCAN+rVV10 supercell, relaxed in a fixed cell", "program": "dft", "known_error": "In 25 pure metals the vacancy's energy was 0.3 eV from the measured one on average and up to 1.1 eV off, and five vacancies other than O's in compounds with a gap were 0.2 to 1.1 eV too low; no alloy or metallic compound was checked, and of magnetic compounds only two oxides, whose O vacancies were 0.3 and 0.9 eV too high."}, "notes": ["It is in a supercell of 70 atoms that repeats every 10.9 Å.", "In the compound the chemical potential of Cd is at most its element's, and wherever it is lower, the vacancy costs less by as much.", "Only the neutral defect was calculated, though in a crystal with a gap a charged one may cost less.", "An element's sites are numbered in the order in which the structure lists them.", "The remaining notes are on the crystal's structure and ground state.", "The gap in r²SCAN+rVV10 is typically 20 to 30% too narrow, by our tests."], "structure": {"cell": {"a": 4.108, "c": 50.325}, "sites": [["Mg", "3a", 0, 0, 0], ["Cd", "3a", 0, 0, 0.2], ["Cd", "3a", 0, 0, 0.398], ["Cd", "3a", 0, 0, 0.6008], ["Cd", "3a", 0, 0, 0.7991], ["S", "3a", 0, 0, 0.1497], ["S", "3a", 0, 0, 0.3476], ["S", "3a", 0, 0, 0.5506], ["S", "3a", 0, 0, 0.7488], ["S", "3a", 0, 0, 0.9515]], "relaxed_in": "r²SCAN+rVV10", "starting_structure": "a calculated one from the Alexandria database"}, "values": {"formation_energy_with_its_atom_put_in_its_element_eV": 4.3, "element_as": "hcp Cd (space group P6_3/mmc)", "change_of_net_moment_muB": 0.0}, "ground_state": {"method": "r²SCAN+rVV10", "program": "dft", "energy_above_hull_meV_per_atom": 16, "magnetic_order": "none"}, "notes_on_the_results": {"notes": ["Of the sites that DFT relaxed, the cheapest is Cd4. With no atom moved, it would take 4.84 eV in a run without spin, and perhaps far less with spin.", "Relaxing moves the nearest atoms: 4 S by 0.21 to 0.69 Å inwards. The distances that shorten by 0.4 Å or more, to under 3.6 Å, are 1 S–S from 4.11 to 2.11 Å and 2 S–S from 4.11 to 3.52 Å. Further out, 2 Cd move by 0.6 to 0.7 Å.", "The crystal's gap in r²SCAN+rVV10 is 1.77 eV, and the vacancy leaves no level deep in it, and no free electrons or holes.", "A learned potential (PET-OMat) gave DFT its first guesses, and found no other low minimum by pushing the atoms around this vacancy. Six further starting structures for DFT, on three of the sites, had a new bond between two of the vacancy's anions. One of those gave the lowest form. Such a starting structure might lower another site too. Also relaxed: Cd1 from a starting structure with bonded anions, 0.01 eV higher (its largest move is S's 1.04 Å and its shortest new contact is S–S at 2.11 Å); Cd4 from a starting structure with bonded anions, 0.05 eV higher (its largest move is S's 1.12 Å and its shortest new contact is S–S at 2.11 Å); Cd1 from a starting structure with bonded anions, 0.07 eV higher (its largest move is S's 1.07 Å and its shortest new contact is S–S at 2.11 Å); Cd2 from a starting structure with bonded anions, 0.12 eV higher; Cd2 from a starting structure with bonded anions, 0.14 eV higher; Cd4 from its first guess, 0.25 eV higher; Cd1 from its first guess, 0.26 eV higher; Cd2 from its first guess, 0.31 eV higher; Cd3, 0.40 eV higher."]}, "run_times": {"this_property": ["The learned potential PET-OMat, relaxations of a supercell with a vacancy (69 atoms, 4 defect positions): 54 s on 16 vCPUs (AMD EPYC).", "r²SCAN+rVV10 relaxation in a fixed cell, 15 runs (4 k-points): from 29 s (69 atoms, 5 steps) to 1.7 min (69 atoms, spin-polarised, 6 steps) on 16 vCPUs (AMD EPYC), summing to 12 min.", "r²SCAN+rVV10 single point, 31 runs (69 atoms): from 20 s (4 k-points) to 56 s (4 k-points, spin-polarised) on 16 vCPUs (AMD EPYC), summing to 21 min.", "r²SCAN+rVV10 single point, 2 runs (10 atoms): 14 s (28 k-points) and 25 s (84 k-points) on 4 vCPUs (AMD EPYC).", "Together these used 9.1 vCPU-hours.", "Its runs, timed or not, include those on the perfect crystal, but not any shared ones behind its element's energy."]}}